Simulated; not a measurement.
{"step": "Ta(N(CH3)2)4(NH2)* → Ta(N(CH3)2)3(NH2)* + N(CH3)2*", "face": "ε-TaN(10-11)", "about": "Part of a network of reactions for the thermal atomic layer deposition of TaN on itself. The slab was cut from the crystal at rev-vdW-DF2's lattice (a = 5.210, c = 2.913 Å), and is 9.2 Å thick, with its lowest 58% of atoms held and N outermost. In rev-vdW-DF2 it had the lowest surface energy of 12 endings with the film's own formula, of 4 low-index faces that aren't polar, each in its smallest cell. In rev-vdW-DF2's tests of this slab with Cl, CO and an adatom, a finer k-mesh than the energies' moved an energy of adsorption by up to 0.02 eV (0.7%), a wider cell (where the site was the same) by 0.006 eV (0.3%), and more held layers by 0.03 eV (1.1%), where the percentages are of those energies' mean size. Vibrations are taken on a rigid slab, so by the reduced mass the stretch of a bond to one of its N, other than H's, can be a quarter or more too low. The film is taken to be this form of the crystal, though it may grow in another, or be amorphous.", "method": "Plane-wave PAW DFT in our DFT code. rev-vdW-DF2 made the structures and vibrations, from starts that learned potentials proposed, and r²SCAN+rVV10, optB88-vdW and RPBE are single points on those structures. optB88-vdW is close kin to rev-vdW-DF2, so their agreement shows little, and RPBE has no dispersion, so it binds large fragments too weakly. A star marks what is adsorbed. Each fragment is alone in its cell on a clean face, where a film that grows is crowded and rough. Energies are electronic, with no zero-point energy unless they say so. The slab is Ta84N84, with its lowest 98 atoms held, in a cell of 1.96 nm² by 27.5 Å, with a dipole correction. Its k-mesh is 2×2 shifted for structures and 2×2 shifted for energies, which are extrapolated from a Gaussian smearing of 0.2 eV. Each energy had a search for lower electronic states. rev-vdW-DF2's also tested for a magnet, and the other methods have spin only where it found one. Wavenumbers are with the slab held still, so by the reduced mass the stretch of a bond to one of its atoms is too low, by up to about half where that atom is much the lighter. Reactants and products are each at their lowest found, and apart, from runs that aren't among those timed here. Atoms count as bonded within 1.22 times the sum of their covalent radii plus 0.1 Å, and hollows of different stacking aren't told apart.", "search": "The learned potential PET-MAD began 18 scans and 40 guesses with the bonds half made, and refined the lowest, which it also tried at 24 other places. Another learned potential climbed from 32 copies of the lowest tops. DFT tried 3 of the lowest paths, and a lower one may exist. Moves between sites and conformers are taken to be faster than the step. One calculator jumped between all these structures, which is the likely cause of any warning on its trajectory's energy.", "known_errors": ["Against 15 barriers of small molecules on Ru, Rh, Ir and NiAl, derived from measurements (three are those of functionals that match molecular beams, one of them RPBE), the mean absolute error was 0.41 eV (46% of the mean size) in rev-vdW-DF2, 0.50 (55%) in r²SCAN+rVV10, 0.35 (39%) in optB88-vdW and 0.16 (18%) in RPBE. On average rev-vdW-DF2 put the 7 from the gas 0.56 eV (77%) too low, the 5 splittings on the surface 0.29 eV (31%) too low and the 3 recombinations 0.28 eV (22%) too high. In rev-vdW-DF2, 29 differences between them of over 0.2 eV (0.87 on average) were 58% off, and 86% had the right sign. So rev-vdW-DF2 missed our pass mark (0.2 eV and 25%, with differences under 50% off and 85% right in sign). RPBE met it. Trends between faces are barely tested. No measured case had a halogen, a precursor or a large ligand, or was on Mo or a silicide.", "In all 26 whole reactions that were checked against tabulated enthalpies (of metal halides, carbonyls and RuO₄), all four methods put the way from the gaseous precursor to the film too far uphill, by a mean 1.6 to 1.9 eV a molecule (47% to 57% of the mean size). Their spread doesn't show this error, and how it's shared among the steps is unknown.", "A random 162 steps were searched again on PET-MAD alone, about three times as hard and from another seed. In rev-vdW-DF2 its top was over 0.1 eV lower (about 14% of a typical barrier) in 24, and that much higher in 11. Only 10 of the lower ones were converged saddles that lead to the products, and those were at most 0.5 eV lower.", "As a test of the program alone, VASP made r²SCAN+rVV10 single points on the same structures for 1099 steps of smaller fragments without spin. Its barriers differed from our DFT code's by a mean 0.004 eV (0.6% of their mean size), and by at most 0.03."], "outcome": "The top is a saddle that was converged on DFT's forces, with a negative curvature along its mode. DFT relaxations from its two sides gave the structures before and after it. Those could stop at 0.05 eV/Å, so either may be a shelf and no true minimum.", "top_above_the_reactants_eV": {"rev-vdW-DF2": 0.52, "r²SCAN+rVV10": 0.61, "optB88-vdW": 0.4, "RPBE": 0.12, "range": "0.49 eV, 119% of their mean size (0.21 eV without RPBE)"}, "reaction_energy_eV": {"rev-vdW-DF2": -2.33, "r²SCAN+rVV10": -2.41, "optB88-vdW": -2.38, "RPBE": -2.58, "range": "0.25 eV, 10% of their mean size (0.08 eV without RPBE)", "signs": "agree"}, "rates": {"about": "By transition-state theory, at kT/h over the highest in free energy of the top and the two sides, with no tunnelling, diffusion or count of equivalent paths. Where two fragments meet, a constant is per site, and is to be multiplied by both coverages. The adsorbate's atoms vibrate harmonically on a rigid slab, with imaginary modes and those under 50 cm⁻¹ raised to that, which understates the entropy of what is loosely bound.", "°C": [200, 300, 400], "forward": {"rev-vdW-DF2_zero_point_change_to_the_top_eV": 0.02, "rev-vdW-DF2_prefactor_over_the_top_at_300_°C_per_s": "3.2e+12", "log10_rate_constant_per_s": {"rev-vdW-DF2": [6.7, 7.7, 8.5], "r²SCAN+rVV10": [5.8, 7.0, 7.8], "optB88-vdW": [8.0, 8.8, 9.4], "RPBE": [11.0, 11.2, 11.4], "range": [5.2, 4.2, 3.6], "range_without_RPBE": [2.2, 1.8, 1.6]}}, "backward": {"rev-vdW-DF2_zero_point_change_to_the_top_eV": -0.04, "rev-vdW-DF2_prefactor_over_the_top_at_300_°C_per_s": "5.1e+12", "log10_rate_constant_per_s": {"rev-vdW-DF2": [-17.2, -12.0, -8.3], "r²SCAN+rVV10": [-19.1, -13.5, -9.6], "optB88-vdW": [-16.4, -11.3, -7.7], "RPBE": [-15.6, -10.7, -7.2], "range": [3.5, 2.8, 2.4], "range_without_RPBE": [2.7, 2.2, 1.9]}}}, "in_rev-vdW-DF2": {"apart": {"Ta(N(CH3)2)4(NH2)*": "Ta to 1 N and 2 Ta; N to 1 Ta (×2); N to 2 Ta", "Ta(N(CH3)2)3(NH2)*": "Ta to 1 N and 4 Ta; N to 1 Ta (×3)", "N(CH3)2*": "N to 1 Ta"}, "along_the_path": {"before": {"eV_against_the_top_on_the_structures_mesh": -0.01, "parting_Ta1–N6_Å": 2.5, "bonded": "Ta to 1 N and 2 Ta; N to 1 Ta (×3)"}, "top": {"eV_against_the_top_on_the_structures_mesh": 0.0, "parting_Ta1–N6_Å": 2.81, "bonded": "Ta to 1 N and 2 Ta; N to 1 Ta (×3)"}, "after": {"eV_against_the_top_on_the_structures_mesh": -0.96, "parting_Ta1–N6_Å": 4.26, "bonded": "Ta to 1 N and 2 Ta; N to 1 Ta (×3)"}}, "at_the_top": {"bonds_to_the_slab_Å": {"Ta1–N(s)": [2.03], "Ta1–Ta(s)": [3.31, 3.32], "N6–Ta(s)": [2.21], "N33–Ta(s)": [2.3], "N38–Ta(s)": [2.24]}, "own_bonds_Å": {"C2–N6": 1.48, "N6–C7": 1.49, "Ta1–N15": 2.08, "C11–N15": 1.46, "N15–C16": 1.46, "Ta1–N24": 2.03, "C20–N24": 1.46, "N24–C25": 1.47, "Ta1–N33": 2.22, "C29–N33": 1.49, "N33–C34": 1.49, "Ta1–N38": 2.2}, "bader_charge_e": -0.24, "bader_charges_e": {"Ta1": 2.45, "C2": 0.28, "N6": -1.14, "C7": 0.28, "C11": 0.33, "N15": -1.11, "C16": 0.33, "C20": 0.3, "N24": -1.12, "C25": 0.33, "C29": 0.29, "N33": -1.18, "C34": 0.29, "N38": -1.26}, "work_function_eV": {"clean": 4.27, "with_it": 3.38}, "d_band_centre_of_the_bonded_atoms_when_clean_eV": 0.84, "largest_move_of_a_slab_atom_Å": 0.18, "wavenumbers_cm-1": "46i 40 58 70 80 96 102 118 124 135 147 166 188 192 206 214 222 227 231 236 244 252 258 267 277 290 296 303 313 326 343 347 373 396 408 425 434 460 463 486 528 533 536 716 773 856 885 933 941 992 998 1021 1023 1050 1059 1060 1073 1074 1080 1102 1104 1114 1115 1116 1127 1173 1187 1209 1219 1363 1370 1379 1381 1390 1393 1401 1404 1406 1415 1417 1423 1425 1430 1432 1437 1439 1444 1444 1449 1452 1456 1460 1463 1498 2787 2857 2870 2877 2878 2887 2889 2891 2900 2906 2907 2928 2932 2933 2943 2965 2983 2985 2990 3011 3028 3040 3049 3056 3341 3415", "structure_Å": "Ta1 0.00 0.00 2.04; C2 -0.08 3.41 2.24; H3 0.21 4.47 2.30; H4 -0.26 3.05 3.27; H5 -1.02 3.35 1.69; N6 0.98 2.60 1.58; C7 2.21 2.77 2.39; H8 3.07 2.28 1.91; H9 2.47 3.84 2.49; H10 2.07 2.36 3.41; C11 2.15 -0.58 4.29; H12 2.99 0.14 4.37; H13 2.44 -1.37 3.59; H14 2.04 -1.04 5.29; N15 0.90 0.07 3.90; C16 0.51 0.92 5.02; H17 1.34 1.60 5.30; H18 -0.36 1.54 4.77; H19 0.27 0.33 5.93; C20 -2.79 1.37 2.44; H21 -3.74 0.80 2.26; H22 -2.48 1.82 1.49; H23 -3.01 2.17 3.16; N24 -1.75 0.47 2.94; C25 -2.21 -0.07 4.22; H26 -2.43 0.74 4.94; H27 -1.47 -0.74 4.66; H28 -3.15 -0.63 4.07; C29 -1.88 -2.57 2.34; H30 -2.67 -1.88 2.02; H31 -1.87 -2.62 3.44; H32 -2.11 -3.58 1.95; N33 -0.56 -2.13 1.81; C34 0.44 -3.07 2.38; H35 1.44 -2.90 1.96; H36 0.47 -2.97 3.48; H37 0.16 -4.11 2.13; N38 2.09 -0.29 1.41; H39 2.71 0.37 1.89; H40 2.56 -1.20 1.43; Ta(s) 1.74 0.11 -0.77; Ta(s) -0.64 -2.06 -0.48; N(s) -0.19 -0.07 0.02; Ta(s) 1.36 3.45 -0.42"}}, "notes": ["Whatever has over nine atoms other than H is in a wider cell than the rest. Each energy is taken against its own cell's clean slab."], "run_times": ["a search for a fragment's poses with the learned potential PET-MAD (208 atoms): 4,496 s on 16 vCPUs (Intel Xeon).", "a search for a step's saddles with the learned potential PET-MAD (208 atoms): 3,233 s on 16 vCPUs (AMD EPYC).", "rev-vdW-DF2 search for a saddle and its ends in our DFT code, with the learned potential PET-MAD choosing the steps, 2 runs (208 atoms): 20,065 to 31,703 s each on 16 vCPUs (Intel Xeon).", "rev-vdW-DF2 relaxation of a slab in our DFT code (168 atoms): 202 s on 16 vCPUs (Intel Xeon).", "a run of our DFT code that needed more memory, 2 runs (168 to 208 atoms): 312 to 584 s each on 16 vCPUs (AMD EPYC, Intel Xeon).", "rev-vdW-DF2 single point on a slab in our DFT code, with a search for lower electronic states, 2 runs (168 to 208 atoms): 660 to 890 s each on 32 vCPUs (AMD EPYC).", "r²SCAN+rVV10 single point on a slab in our DFT code, with a search for lower electronic states, 2 runs (168 to 208 atoms): 731 to 1,000 s each on 16 vCPUs (AMD EPYC, Intel Xeon).", "optB88-vdW single point on a slab in our DFT code, with a search for lower electronic states, 2 runs (168 to 208 atoms): 496 to 561 s each on 16 vCPUs (Intel Xeon).", "RPBE single point on a slab in our DFT code, with a search for lower electronic states, 2 runs (168 to 208 atoms): 207 to 431 s each on 16 vCPUs (Intel Xeon).", "rev-vdW-DF2 single point on a slab in our DFT code, with a search for lower electronic states (168 atoms): 192 s on 16 vCPUs (AMD EPYC).", "searches for saddles and their ends with a learned potential, and not DFT (208 atoms): 40 s on one shared H100.", "rev-vdW-DF2 force constants of an adsorbate by finite differences in our DFT code, 7 runs (208 atoms): 3,684 to 9,325 s each on 16 vCPUs (AMD EPYC, Intel Xeon)."]}